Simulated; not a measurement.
{"formula": "Ag2WO4", "space_group": "Fd-3m", "property": "an insulator's quasiparticle gap, as photoemission measures it", "method": {"name": "G₀W₀, starting from the crystal as relaxed in r²SCAN", "program": "dft", "settings": {"start": "HSE06"}, "as_run": ["G₀W₀ from HSE06, by the DFT code, on the structure that r²SCAN relaxed in the DFT code, with the screening's full dependence on frequency and without spin–orbit coupling or phonons."], "by_quantity": ["band gap, least direct gap: G₀W₀ from HSE06"], "in_general": "One step of many-body perturbation theory corrects a starting functional's band edges for screened exchange and correlation. Excitons, phonons and spin–orbit coupling, which usually lower absorption edges, are left out. Started from r²SCAN it averaged 0.1 eV above 24 simple solids' measured gaps, and started from HSE06 0.3, scattering by 0.2. Those tests extrapolated the basis, where this calculation takes the DFT code's correction for it, and their errors needn't hold where compact d or f levels form a band edge. The DFT code calculates the quasiparticle levels. Our own scripts extrapolate them in k-points, apply the DFT code's correction for the incomplete basis, interpolate the corrections onto the crystal's denser bands, and for heavy atoms may estimate spin–orbit coupling from its effect in r²SCAN."}, "notes": ["G₀W₀ from HSE06, by the DFT code, on the structure that r²SCAN relaxed in the DFT code, with the screening's full dependence on frequency and without spin–orbit coupling or phonons."], "caution": "Some of these results are doubtful; see the notes after them.", "structure": {"origin_choice": 2, "cell": {"a": 9.345}, "sites": [["Ag", "16c", 0, 0, 0], ["W", "8b", 0.375, 0.375, 0.375], ["O", "32e", 0.2646, 0.2646, 0.2646]], "relaxed_in": "r²SCAN", "starting_structure": "a calculated one from the Open Quantum Materials Database"}, "values": {"band_gap_by_G₀W₀_from_HSE06_in_eV": 4.34, "least_direct_gap_by_G₀W₀_from_HSE06_in_eV": 4.34, "excess_of_the_least_direct_gap_over_the_band_gap_by_G₀W₀_from_HSE06_in_eV": 0}, "notes_on_the_results": {"notes": ["Band gap by G₀W₀: 4.34 eV, direct, at Γ.", "In HSE06, G₀W₀'s two edge states lie 3.31 eV apart. With bare exact exchange in place of HSE06's exchange and correlation they would lie 11.8 eV apart, so screening takes back 7.4 eV. The quasiparticles' weights Z are 0.79 at the top and 0.84 at the bottom.", "Convergence: 27 k-points, with the screening and the empty bands cut off at 100 eV, give an unconverged 3.55 eV between the final edge states. Extrapolating the mesh, from 16 and 27 points, changes that by −0.01 eV. The DFT code's own correction for the incomplete basis, taken from two further runs on that finer mesh, one without it and one with it and with the program's own choice of bands and screening cutoff, changes those states' separation by +0.80 eV. The numerical error is about ±0.32 eV, mostly from the basis. That error's share from the basis isn't measured for this crystal, but is taken as 40% of the correction, and at least 0.25 eV.", "The compact d levels of Ag converge very slowly with the basis in GW, so where they form a band edge, the gap rests on the DFT code's correction for that basis, and may be off by a few tenths of an eV. Spin–orbit coupling narrows r²SCAN's gap by 0.08 eV."], "on_the_method": {"caveats": ["The compact d levels of Ag converge very slowly with the basis in GW, so where they form a band edge, the gap rests on the DFT code's correction for that basis, and may be off by a few tenths of an eV.", "The numerical error is about ±0.32 eV, mostly from the basis. That error's share from the basis isn't measured for this crystal, but is taken as 40% of the correction, and at least 0.25 eV."], "uncertainty_of_the_calculation": {"band gap": "0.32 eV"}}}, "run_times": {"this_calculation": ["G₀W₀@HSE06 quasiparticle energies with their ground state, 2 runs (14 atoms, 539 bands, 100 eV screening cutoff): 75 s (16 k-points) and 93 s (3×3×3 k-mesh) on 4 vCPUs (AMD EPYC).", "G₀W₀@HSE06 quasiparticle energies without the basis correction, with their ground state (14 atoms, 3×3×3 k-mesh, 539 bands, 100 eV screening cutoff): 91 s on 4 vCPUs (Intel Xeon).", "G₀W₀@HSE06 quasiparticle energies with the basis correction, with their ground state (14 atoms, 3×3×3 k-mesh, 378 bands, 101 eV screening cutoff): 95 s on 4 vCPUs (Intel Xeon).", "r²SCAN single point with band energies (14 atoms, 4×4×4 k-mesh, bands at 4 k-points): 9 s on 4 vCPUs (AMD EPYC).", "r²SCAN+SOC single point with band energies (14 atoms, 4×4×4 k-mesh, with a search for the band edges over many further k-points): 7 s on 16 vCPUs (AMD EPYC).", "Together these used 26 vCPU-minutes."]}}